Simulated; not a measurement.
{"formula": "BaScB12", "space_group": "Fm-3m", "property": "Bader charges", "method": {"name": "r²SCAN, with Bader's analysis of the density", "program": "our DFT code", "known_error": "In our tests on over 100 crystals, our DFT code's and VASP's mean charges of an element differed by 0.01 e in the median, and by about 0.3 e at most, in perchlorates, where our DFT code's match a calculation with all the electrons."}, "notes": ["A Bader charge is not an oxidation state: in a salt it's usually smaller, and in an alloy it also counts how the atoms share the space.", "Our own script averages the atoms' charges, and gives any maximum of the density on a bond between two like atoms of a non-metal or metalloid to those atoms.", "Electrons between the atoms, as in an electride, count as an atom's unless the density has a maximum there."], "structure": {"cell": {"a": 8.324}, "sites": [["Ba", "4a", 0, 0, 0], ["Sc", "4b", 0.5, 0.5, 0.5], ["B", "48g", 0.1008, 0.25, 0.25]], "relaxed_in": "r²SCAN", "starting_structure": "a calculated one from the Alexandria database"}, "values": {"mean_charges_e": {"Ba": 1.38, "Sc": 1.79, "B": -0.26}, "mean_basin_volumes_Å3": {"Ba": 20.8, "Sc": 13.1, "B": 9.2}}, "ground_state": {"method": "r²SCAN", "program": "our DFT code", "energy_above_hull_meV_per_atom": 86, "magnetic_order": "none"}, "run_times": {"this_property": ["Our DFT code, r²SCAN single point with Bader charges (14 atoms, 9×9×9 k-mesh, spin-polarised): 96 s on 4 vCPUs (Intel Xeon)."]}}